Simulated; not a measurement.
{"formula": "TaNbO5", "space_group": "Pnma", "property": "electric field gradients and quadrupole couplings", "method": {"name": "r²SCAN", "program": "dft", "known_error": "In our tests on 74 crystals, 83 quadrupole couplings of various elements lay typically 10% from the measured ones, and within 25% four times in five, though small ones can be far off."}, "notes": ["The gradients are for atoms at rest. Vzz is the tensor's principal value of largest size. A coupling is the size of eQVzz/h, for the isotope's tabulated quadrupole moment Q (Stone, IAEA, INDC(NDS)-0833, 2021). A site's number counts its element's sites in the structure's order.", "Spin–orbit coupling is left out, which can move the gradients at and beside Ta. In our tests it moved some heavy elements' by next to nothing, and Bi's in Bi₂Se₃ by over half.", "The remaining notes are on the crystal's structure and ground state.", "Another structure of this formula, one from our own calculations in space group P-1, lies 87 meV per atom below the crystal.", "The gap in r²SCAN is typically 20 to 30% too narrow, by our tests."], "values": {"sites": {"Ta": {"Vzz_1e21_V_per_m2": 1.37, "asymmetry": 0.09, "isotope": "181Ta", "quadrupole_coupling_size_MHz": 105, "highest_NQR_line_MHz": 22.5}, "Nb": {"Vzz_1e21_V_per_m2": -1.5, "asymmetry": 0.52, "Vzz_axis": "along b", "isotope": "93Nb", "quadrupole_coupling_size_MHz": 11.6, "highest_NQR_line_MHz": 1.9}, "O1": {"Vzz_1e21_V_per_m2": 1.14, "asymmetry": 0.51, "isotope": "17O", "quadrupole_coupling_size_MHz": 0.705, "highest_NQR_line_MHz": 0.202}, "O2": {"Vzz_1e21_V_per_m2": 2.27, "asymmetry": 0.34, "isotope": "17O", "quadrupole_coupling_size_MHz": 1.4, "highest_NQR_line_MHz": 0.412}, "O3": {"Vzz_1e21_V_per_m2": 2.48, "asymmetry": 0.2, "isotope": "17O", "quadrupole_coupling_size_MHz": 1.53, "highest_NQR_line_MHz": 0.457}, "O4": {"Vzz_1e21_V_per_m2": 2.4, "asymmetry": 0.33, "isotope": "17O", "quadrupole_coupling_size_MHz": 1.49, "highest_NQR_line_MHz": 0.437}}}, "structure": {"cell": {"a": 12.286, "b": 5.707, "c": 7.137}, "sites": [["Ta", "4c", 0.1552, 0.25, 0.4679], ["Nb", "4c", 0.4448, 0.25, 0.6501], ["O", "4a", 0, 0, 0], ["O", "4c", 0.0772, 0.25, 0.6899], ["O", "4c", 0.3037, 0.25, 0.5183], ["O", "8d", 0.1198, 0.511, 0.3323]], "relaxed_in": "r²SCAN", "starting_structure": "a calculated one from the Materials Project"}, "ground_state": {"method": "r²SCAN", "program": "dft", "energy_above_hull_meV_per_atom": 89, "magnetic_order": "none"}, "notes_on_the_results": {"notes": ["By Löwdin's projections, Nb's d orbitals hold 2.92 electrons, and dxy + dx²−y² − (dxz + dyz)/2 − dz² is −0.03, with z along the axis of Vzz. These counts move charge from anions to cations, so they compare only between sites with like neighbours, and to about 0.03 electron. A positive imbalance makes Vzz more positive, but uneven p orbitals, which aren't counted, often outweigh it."]}, "run_times": {"this_property": ["r²SCAN single point with electric field gradients (28 atoms, 80 k-points): 12 s on 16 vCPUs (AMD EPYC).", "r²SCAN single point (28 atoms, 80 k-points): 14 s on 16 vCPUs (AMD EPYC).", "Together these used 6.9 vCPU-minutes."]}}